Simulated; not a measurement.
{"formula": "NaNiPO4", "space_group": "Pnma", "property": "lattice thermal conductivity", "of": {"temperature_K": 300}, "method": {"name": "harmonic phonons by finite displacements in r²SCAN+U", "program": "Our DFT code for the forces and phonopy 4.13 for the interpolation, with our own scripts for the force constants and sums", "known_error": "In our tests of r²SCAN, 11 of 136 crystals with a measured structure had an imaginary mode, and in 7 crystals whose lowest mode was at 20i to 73i cm⁻¹, VASP's lay within 9 cm⁻¹ of it."}, "notes": ["Wavevectors q are in the reciprocal axes of the conventional cell.", "The remaining notes are on the crystal's structure and ground state.", "In our tests on oxides of divalent Mn or Ni, the gap in r²SCAN with a U was mostly too narrow, by up to 1.8 eV.", "r²SCAN+U can choose the wrong magnetic order, or give one to a crystal that really has none."], "caution": "Some of these results are doubtful; see the notes after them.", "structure": {"cell": {"a": 8.819, "b": 6.682, "c": 4.984}, "sites": [["Na", "4c", 0.1466, 0.25, 0.477], ["Ni", "4a", 0, 0, 0], ["P", "4c", 0.3225, 0.25, 0.9678], ["O", "4c", 0.1449, 0.25, 0.9535], ["O", "4c", 0.382, 0.25, 0.261], ["O", "8d", 0.1224, 0.5631, 0.3218]], "relaxed_in": "r²SCAN+U (U = 2.4 eV on Ni)", "starting_structure": "a calculated one from the Materials Cloud three-dimensional crystals database, as copied in the data set Massive Atomic Diversity"}, "values": {"conductivity_W_per_m_K": null}, "ground_state": {"method": "r²SCAN+U", "program": "our DFT code", "energy_above_hull_meV_per_atom": 0, "magnetic_order": "antiferromagnetic"}, "notes_on_the_results": {"notes": ["No conductivity was calculated, since the Boltzmann equation needs every phonon to be real.", "There are imaginary modes at 2 of the 8 wavevectors that were calculated. The lowest calculated mode is 49i cm⁻¹ at q = (0, 0, 1/2). It has 58% of its kinetic energy on Ni, 24% on O and 11% on Na. Ni moves furthest. So the crystal would distort at 0 K, unless zero-point motion prevents it. Heat can make such a structure stable, which harmonic phonons can't show."]}, "run_times": {"this_property": ["Our DFT code, r²SCAN+U single point, 113 runs (spin-polarised): from 14 s (28 atoms, 32 k-points) to 51 s (56 atoms, 16 k-points) on 16 vCPUs, summing to 58 min.", "Our DFT code, PBEsol+U single point (28 atoms, 36 k-points, spin-polarised): 18 s on 4 vCPUs (AMD EPYC).", "Our DFT code, PBEsol+U single point (28 atoms, 120 k-points, spin-polarised): 17 s on 16 vCPUs (AMD EPYC).", "Our DFT code, PBEsol+U relaxation (28 atoms, 36 k-points, spin-polarised, 6 steps): 15 s on 16 vCPUs (AMD EPYC).", "Our DFT code, PBEsol+U single point with band energies, 3 runs (28 atoms, 120 k-points, spin-polarised): from 19 s (bands at 24 k-points) to 34 s (bands at 82 k-points) on 16 vCPUs (AMD EPYC), summing to 76 s.", "Our DFT code, PBEsol+U DFPT permittivity and Born charges with their ground state (28 atoms, 36 k-points, further k-points of its own for the field's response, spin-polarised): 65 s on 16 vCPUs (AMD EPYC).", "phonopy, phonon spectrum and thermal properties from given force constants (28 atoms): 6 s on 4 vCPUs (AMD EPYC).", "phonopy, phonon density of states from given force constants (28 atoms): 3 s on 4 vCPUs (AMD EPYC).", "Together these used 16 vCPU-hours."]}}